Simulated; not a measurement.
{"formula": "Na(N2H4)2(BH4)", "space_group": "Cc", "property": "Pockels effect", "method": {"name": "r²SCAN perturbation theory for χ⁽²⁾, the Raman tensors, the Born charges and the vibrations at Γ, in a clamped cell at 0 K and at low optical frequency", "program": "The DFT code, with our own scripts for combining those by Veithen, Gonze and Ghosez's formula", "known_error": "The error of these figures isn't known, since our tests against measurement counted no such run."}, "notes": ["The groups that contain hydrogen are held in one orientation here. In a real crystal such groups often turn or are disordered, which can average their share of the effect away.", "The remaining notes are on the crystal's structure and ground state.", "The gap in r²SCAN is typically 20 to 30% too narrow, by our tests."], "caution": "Some of these results are doubtful; see the notes after them.", "structure": {"cell": {"a": 6.333, "b": 11.392, "c": 8.457, "beta": 101.6}, "sites": [["Na", "4a", 0, 0.077, 0.0011], ["B", "4a", 0.2232, 0.2515, 0.2496], ["N", "4a", 0.1973, 0.0924, 0.6558], ["N", "4a", 0.2127, 0.434, 0.668], ["N", "4a", 0.2918, 0.4086, 0.837], ["N", "4a", 0.2856, 0.0778, 0.8261], ["H", "4a", 0.0664, 0.2671, 0.14], ["H", "4a", 0.0751, 0.3874, 0.628], ["H", "4a", 0.0739, 0.1505, 0.6486], ["H", "4a", 0.1716, 0.373, 0.8855], ["H", "4a", 0.1712, 0.4797, 0.1619], ["H", "4a", 0.1683, 0.2473, 0.3803], ["H", "4a", 0.3085, 0.1323, 0.6023], ["H", "4a", 0.3119, 0.1597, 0.2255], ["H", "4a", 0.3362, 0.007, 0.3398], ["H", "4a", 0.3474, 0.3331, 0.2513], ["H", "4a", 0.405, 0.3448, 0.8411], ["H", "4a", 0.4192, 0.1293, 0.8564]], "relaxed_in": "r²SCAN", "starting_structure": "a calculated one from the Materials Cloud three-dimensional crystals database, as copied in the data set Massive Atomic Diversity"}, "values": {"largest_r_pm_per_V": null, "largest_n3r_pm_per_V": null, "largest_n3r_over_the_permittivity_along_the_field_pm_per_V": null}, "ground_state": {"method": "r²SCAN", "program": "dft", "energy_above_hull_meV_per_atom": 227, "magnetic_order": "none"}, "notes_on_the_results": {"notes": ["This run failed a check, so its figures are only in these notes, as calculated, and aren't given as values. The polar vibrations' springs are so weak, above all that of the one at 86 cm⁻¹, that an error of 0.06 eV/Å² in the force constants could change the result by more than a quarter. That vibration's kinetic energy is 38% N, 31% H and 23% B.", "The electrons' response keeps r²SCAN's own gap, which is about 5.7 eV on its k-mesh, though a mesh can miss the band edges. The cell is clamped, as above its acoustic resonances, so the part that a piezoelectric strain adds is left out.", "r in pm/V, with its electrons' and its ions' parts in brackets, and x along a, y along b and z normal to both: r₁₃ = −1.59 (−0.06, −1.53), r₅₃ = +1.07 (+0.06, +1.01), r₃₃ = +0.96 (+0.05, +0.90), r₆₂ = −0.74 (−0.10, −0.63), r₃₁ = +0.65 (+0.06, +0.58), r₁₁ = +0.48 (+0.11, +0.37), and the other independent entries are smaller.", "The largest coefficient for any polarisation of the light and direction of the field is 2.09 pm/V, for light polarised at θ = 69° from z and φ = 180° from x, and a field at θ = 19° from z and φ = 180° from x. The clamped permittivity along that field is 5.43.", "Of that coefficient, taken as positive, the electrons give +0.13 pm/V and the ions +1.96. The ions' largest parts come from the vibrations at 86 cm⁻¹ (+1.20 pm/V, with its kinetic energy 38% on N, 31% on H and 23% on B) and 131 cm⁻¹ (+0.50 pm/V, with 54% on N, 25% on H and 19% on B). With the force constants stiffer by an assumed error of 0.06 eV/Å², the largest r would be about 1.47 pm/V. With them as much softer, it could change far more.", "The electrons' refractive index n at low frequency is 1.524 for light polarised at θ = 23° from z and φ = 180° from x; 1.528 along b; 1.542 at θ = 67° from z and φ = 0° from x (x lies along a, and z is normal to a and b). A field E changes the refractive index n by −n³rE/2.", "The product n³r reaches 7.53 pm/V, for about the same light and field as r.", "The ratio of n³r to the clamped permittivity along the field reaches 1.44 pm/V, for light polarised at θ = 68° from z and φ = 180° from x, and a field at θ = 36° from z and φ = 180° from x. There n is 1.533, the clamped permittivity is 4.99, and r is 1.99 pm/V, of which the electrons give +0.16 pm/V and the ions +1.84. The ions' largest parts come from the vibrations at 86 cm⁻¹ (+0.94 pm/V, with its kinetic energy 38% on N, 31% on H and 23% on B) and 131 cm⁻¹ (+0.36 pm/V, with 54% on N, 25% on H and 19% on B). With the force constants stiffer by an assumed error of 0.06 eV/Å², the r in the largest n³r over the permittivity would be about 1.48 pm/V. With them as much softer, it could change far more."]}, "run_times": {"this_property": ["r²SCAN DFPT Raman tensors and χ⁽²⁾ with their ground state (36 atoms, 18 k-points, 48-point k-mesh for the density and further k-points of its own for the field's response): 46 s on 16 vCPUs (Intel Xeon).", "r²SCAN DFPT Γ-point phonons, permittivity and Born charges with their ground state (36 atoms, 30 k-points, further k-points of its own for the field's response): 63 s on 16 vCPUs (Intel Xeon).", "Together these used 29 vCPU-minutes."]}}